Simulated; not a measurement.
{"film": "amorphous In–Ga–Zn oxide (In:Ga:Zn = 3:1:2)", "defect": "one added H", "method": "Plane-wave PAW DFT in VASP 6.6.1, with the potentials In_d, Ga_d_GW, Zn, O and H, at 450 eV, in a periodic amorphous cell of about 72 metal atoms, made self-consistent at the one k-point (¼, ¼, ¼). Each run begins with a rough one in PBEsol, which in a charged cell gives a BRMIX warning, as it starts from neutral atoms. Every run is a single point at a structure that r²SCAN relaxed in our DFT code, in a cell that a learned potential had quenched. A defect's structure is a minimum from a search about one site. It needn't be the lowest there, nor its charge the stable one. The cell has one defect for about 100 O, and a uniform background cancels any charge. Its O are matched to the perfect film's by the least movement, which also names any vacant site, and a distance from the defect is from the nearest of that site and its H. r²SCAN and LAK are meta-GGAs, and HSE06 is a screened hybrid. A quadrupole coupling, as NMR sees it, is C_Q = eQV_zz/h, where V_zz is the largest principal value in size of the electric field gradient at the nucleus, with the atoms at rest and no spin. η is that tensor's asymmetry, from 0 to 1, and near 1 the sign of C_Q means little. Q is 2.85783 for ²H, −25.58 for ¹⁷O, 772 for ¹¹⁵In, 107 for ⁷¹Ga and 122 for ⁶⁷Zn, in mb (Pyykkö, Mol. Phys. 116, 1328, 2018), the last good to 8%. The cores are frozen, so their polarisation is left out. The atoms described are any H, any hydroxyl's O, the nearest metal to any H on metal and, where electrons are trapped, the nearby metal or pair of metals whose spheres gain most s electrons in r²SCAN. Beside an H, those must also match the metals that hold the electrons in our DFT code. If that leaves no O or no metal, the most changed one is added, which is that within 4 Å whose 1s level the defect moves most, up or down. In, Ga and Zn count as bonded to O within 2.65, 2.35 and 2.5 Å, and to H within 2.45, 2.2 and 2.25, and H to O within 1.3.", "film's_making": "The film is modelled by 7 cubic, periodic and stoichiometric cells of 168 atoms, with no surface and no hydrogen of their own. A learned potential cooled each from a melt, at 10 K/ps from 1,900 to 700 K, at no pressure. 1 more of this film's cells was dropped for beginning to crystallise. r²SCAN relaxed the cells to zero pressure, though a cube keeps a shear stress of about 1 GPa, and aged them: it put a vacancy (neutral, and +2) or a proton at each O, or a hydride beside each metal atom, relaxed, undid that and relaxed again, and kept any form that was over 0.04 eV lower with no O–O or metal–metal bond. A wider search can still find lower ones. A sputtered or ALD film isn't made so, and its structure may differ.", "known_errors": "Against PySCF's r²SCAN with all electrons in 11 small molecules, the gradients at In, Ga and Zn were on average 10 to 12% too small with the usual potentials, and 2 to 4% with semicore ones, which free the next s and p shells. With either they were about 4% too small at O, and 3% too large at H. In four cells of amorphous InGaZnO₄, semicore potentials raised In's by 10%, Ga's by 9% and Zn's by 4%. No value here is corrected for that. In five defects' cells with the usual potentials, a cutoff of 600 eV or four k-points moved an element's in r²SCAN by under 1% on average. No larger cell was tried, and no second code has repeated a film.", "lab_check": "Against seven measured couplings of Zn, Ga and O in crystalline oxides and hydroxides, r²SCAN's median miss was 20%, which misses our bar of 15%, LAK's 20% and HSE06's 18%. r²SCAN's were 20 to 26% too small at three Ga, 43% at the one Zn, and up to 17% too large at three O. With semicore potentials, which we tried afterwards, its median miss was 18%. We found none at In or H, or in a film.", "series": "Quadrupole couplings: added H atoms in amorphous In–Ga–Zn oxide (In:Ga:Zn = 3:1:2)", "cell": {"name": "cell 4, site 103", "atoms_with_no_defect": "In36 Ga12 Zn24 O96", "side_Å": 12.93, "film's_density_g/cm³": 6.19}, "charge": "+1", "hydrogen_is": "a hydroxyl", "atoms_within_4_Å_of_the_defect_or_described_below,_by_their_numbers_in_this_cell,_xyz_in_Å": "H 168: 0.00 0.00 0.00; O 163: -0.92 0.17 0.25; O 127: -0.27 -0.81 -2.32; O 103: 0.63 2.13 -1.13; Zn 60: -1.64 -1.38 1.32; In 9: -1.00 2.30 0.40; Zn 70: 1.15 0.51 -2.34; O 108: 2.14 0.86 1.50; In 13: -2.13 -0.33 -1.73; O 147: 2.79 0.31 -1.36; O 106: 2.18 -2.35 0.68; O 159: -0.11 0.61 3.23; O 82: -2.76 -1.78 -0.18; O 118: -0.43 -2.31 2.40; Ga 44: 1.18 1.82 2.70; In 30: 2.85 2.01 -0.17; O 85: 0.22 3.11 1.80; Ga 36: 0.79 -3.28 1.44; O 100: -2.71 2.05 1.62; Zn 62: -2.08 0.90 3.00; In 22: 3.16 -0.89 1.97; Ga 42: 0.27 -1.16 3.66; O 76: -0.29 -3.85 0.06; In 28: 0.22 -2.79 -2.73", "about_this_form": ["The film doesn't go back once this defect is undone, so its changes include a lasting rearrangement."], "nuclei": [{"nucleus": "²H of atom 168", "is": "a hydroxyl's H", "neighbours_(and_how_many_O_each_metal_has)": "nearest O at 0.970 and 2.47 Å; its O has Zn at 2.02 Å (4 O), In at 2.13 Å (5 O), In at 2.38 Å (5 O)", "C_Q_MHz": {"r²SCAN": 0.287, "LAK": 0.287, "HSE06": 0.288}, "η": {"r²SCAN": 0.05, "LAK": 0.05, "HSE06": 0.05}}, {"nucleus": "¹⁷O of atom 163", "is": "a hydroxyl's O", "neighbours_(and_how_many_O_each_metal_has)": "Zn at 2.02 Å (4 O), In at 2.13 Å (5 O), In at 2.38 Å (5 O); H at 0.970 Å", "from_the_defect_Å": 0.97, "in_the_perfect_film": "Zn at 1.96 Å (4 O), Zn at 2.06 Å (4 O), In at 2.11 Å (6 O), In at 2.13 Å (5 O)", "moved_from_there_Å": 0.42, "in_the_perfect_film_in_r²SCAN": {"C_Q_MHz": 0.91, "η": 0.66}, "C_Q_MHz": {"r²SCAN": -6.02, "LAK": -6.35, "HSE06": -5.99}, "η": {"r²SCAN": 0.59, "LAK": 0.52, "HSE06": 0.6}}, {"nucleus": "⁶⁷Zn of atom 60", "is": "the most changed metal within 4 Å", "neighbours": "O at 1.87, 1.92, 2.00 and 2.02 Å; nearest metal Zn at 2.86 Å", "from_the_defect_Å": 2.52, "in_the_perfect_film": "O at 1.91, 1.96, 1.99 and 2.09 Å; nearest metal Zn at 2.80 Å", "moved_from_there_Å": 0.35, "in_the_perfect_film_in_r²SCAN": {"C_Q_MHz": 23.0, "η": 0.99}, "C_Q_MHz": {"r²SCAN": -25.2, "LAK": -25.4, "HSE06": -26.2}, "η": {"r²SCAN": 0.64, "LAK": 0.65, "HSE06": 0.62}}], "other_atoms_within_4_Å": {"columns": "the atom (and its neighbours), its distance from the defect in Å, C_Q in MHz in the perfect film in r²SCAN, the same here in r²SCAN, LAK and HSE06, and η here in r²SCAN", "rows": ["O 127 (In2Zn, was In2Zn2) 2.47 -2.65 5.83 5.35 6.12 0.08", "O 103 (In3Zn) 2.50 -2.10 1.96 1.81 2.13 0.75", "In 9 (5 O, was 6 O) 2.54 -151 -79 -77 -81 0.69", "Zn 70 (4 O) 2.66 33.8 -18.5 -18.7 -19.1 0.30", "O 108 (In2Ga) 2.76 5.52 4.98 4.58 5.26 0.31", "In 13 (5 O) 2.77 335 -390 -387 -414 0.58", "O 147 (InGaZn) 3.12 4.85 -4.19 -3.91 -4.43 0.99", "O 106 (In2Ga) 3.28 5.01 5.48 5.05 5.77 0.09", "O 159 (Ga2Zn, was InGa2Zn) 3.29 4.27 4.53 4.28 4.65 0.13", "O 82 (In3Zn) 3.29 2.67 2.87 2.75 2.98 0.37", "O 118 (Ga2Zn) 3.36 2.40 3.09 2.78 3.29 0.36", "Ga 44 (4 O, was 5 O) 3.46 -13.1 -13.3 -13.2 -13.8 0.23", "In 30 (6 O) 3.49 -162 -203 -202 -213 0.97", "O 85 (In2Ga) 3.60 5.08 5.23 4.89 5.44 0.06", "Ga 36 (4 O) 3.67 13.3 12.7 12.7 13.2 0.44", "O 100 (In2Zn) 3.76 -4.84 5.44 5.06 5.73 0.77", "Zn 62 (4 O) 3.76 12.9 -15.2 -15.4 -15.7 0.65", "In 22 (5 O) 3.83 -192 -151 -150 -161 0.71", "Ga 42 (4 O) 3.84 -14.2 -18.5 -18.6 -19.4 0.63", "O 76 (In2Ga) 3.86 4.39 4.62 4.30 4.87 0.87", "In 28 (5 O) 3.91 -142 163 161 175 0.37"]}, "run_times": ["r²SCAN ground state, with core levels and field gradients, in VASP, 2 runs (168 to 169 atoms): 431 to 1,009 s each on 16 vCPUs (Intel Xeon).", "LAK ground state, with core levels and field gradients, in VASP (169 atoms): 878 s on 16 vCPUs (AMD EPYC).", "HSE06 ground state, with core levels and field gradients, in VASP (169 atoms): 3,695 s on 16 vCPUs (AMD EPYC)."]}